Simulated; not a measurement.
{"formula": "CaY2", "space_group": "P-3m1", "property": "relaxed structure and formation energy", "method": {"name": "r²SCAN", "program": "dft", "known_error": "On alloys and other crystals with few anions or none in our tests, it missed measured formation enthalpies by 0.05 eV per atom and volumes by 1.5% on average. Its competing phases and elements may have used any of our builds. Put on one zero, their energies agreed within 0.13 meV per atom in nine of ten, but about one magnetic run in fifty ended in another state."}, "notes": ["A learned potential took the relaxation's first steps, and DFT finished it. No distortion of lower symmetry was looked for, except any that an order of spins or orbitals brings, so the crystal may be unstable against one.", "The hull is built from a list of measured and predicted phases of these elements, in the same method. Most of those were relaxed by a learned potential and then loosely by DFT, which in a few left the potential's cell as it was.", "In our tests the cohesive energies of 22 transition metals missed by 0.4 eV per atom on average, and a compound carries its elements' errors in proportion.", "The states at the Fermi level are averaged over about 0.1 eV.", "The formation energy is relative to fcc Ca and hcp Y (ferromagnetic in r²SCAN, unlike the real metal; the moments lower that metal by about 40 meV per Y atom).", "r²SCAN can give a metal moments that are too large, or that the real one lacks, and can choose the wrong order."], "values": {"formation_energy_eV_per_atom": 0.074, "energy_above_hull_meV_per_atom": 74, "cohesive_energy_eV_per_atom": 3.37, "band_gap_eV": 0.0, "states_at_fermi_level_per_eV_per_atom": 0.6, "unenhanced_sommerfeld_coefficient_mJ_per_K2_per_mol_of_atoms": 1.42, "density_g_per_cm3": 3.34, "volume_Å3_per_atom": 36.16, "magnetic_order": "antiferromagnetic", "kind_of_order_is_decided_in_this_method": true, "net_moment_μB_per_formula_unit": 0.0, "dimensions_of_bonding": 3, "is_polar": false, "nearest_neighbours_Å": {"Y–Y": 3.54, "Ca–Ca": 3.68}, "neighbours": {"Ca": "6 Ca at 3.68 Å and 6 Y at 3.84 Å [cuboctahedron]", "Y": "9 Y (3 at 3.54 and 6 at 3.68 Å) and 3 Ca at 3.84 Å [cuboctahedron]"}, "lowest_mixture_of_other_formulas": [{"formula": "Y", "share_of_atoms": 0.667}, {"formula": "Ca", "share_of_atoms": 0.333}], "energy_above_that_mixture_meV_per_atom": 74}, "structure": {"cell": {"a": 3.684, "c": 9.226}, "sites": [["Ca", "1a", 0, 0, 0], ["Y", "2d", "1/3", "2/3", 0.3469]], "relaxed_in": "r²SCAN", "before_relaxation": {"source": "a calculated one from the Alexandria database", "space_group": "P-3m1", "cell": {"a": 3.64, "c": 9.132}, "sites": [["Ca", "1a", 0, 0, 0], ["Y", "2d", "1/3", "2/3", 0.347]]}}, "notes_on_the_results": {"notes": ["Another structure of this formula, one built by analogy in space group C2/m, lies 21 meV per atom below the crystal. That structure has a formation energy of 0.053 eV per atom and 35.8 Å³ per atom, and is listed with 6 atoms in its primitive cell. On its own mesh of k-points, that structure's gap is zero in r²SCAN."]}, "run_times": {"relaxation_and_ground_state": ["The learned potential PET-MAD, first guess at the structure, which DFT may not use (3 atoms): 12 s on 4 vCPUs (Intel Xeon).", "r²SCAN single point, 10 runs: from 4 s (3 atoms, 72 k-points, spin-polarised) to 29 s (6 atoms, 200 k-points, spin-polarised, light settings) on 4 vCPUs (Intel Xeon), summing to 3.1 min.", "r²SCAN relaxation, 2 runs (3 atoms, 400 k-points, spin-polarised): 21 s (5 steps) and 23 s (7 steps) on 4 vCPUs (Intel Xeon).", "r²SCAN relaxation, 2 runs (spin-polarised): 27 s (3 atoms, 1,944 k-points, 3 steps) and 44 s (6 atoms, 972 k-points, 5 steps) on 16 vCPUs.", "r²SCAN relaxation (6 atoms, 441 k-points, spin-polarised, 4 steps): 4.3 min on 16 vCPUs (Intel Xeon).", "r²SCAN single point with band energies (6 atoms, 441 k-points, bands at 115 k-points, spin-polarised): 16 s on 16 vCPUs (Intel Xeon).", "Together these used 1.8 vCPU-hours."]}}